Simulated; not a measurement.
{"property": "adsorption energy", "adsorbate": "SiH3Cl", "adsorbate_name": "chlorosilane", "adsorbate_formula": "H3ClSi", "surface": "bare Mo(110)", "series": ["Adsorption of the chlorosilanes on bare Mo(110), changing the number of Cl", "Adsorption of SiH3Cl on the close-packed faces of bare metals, changing the metal", "Adsorption of SiH3Cl on the metals, nitrides and oxides that meet in selective deposition, changing the surface"], "definition": "The energy of the slab with one adsorbate, less those of the relaxed clean slab and the free adsorbate, so that a negative one means binding. It has no zero-point, thermal or spin–orbit term.", "method": "Plane-wave PAW DFT, with a dipole correction and Gaussian smearing of 0.2 eV, extrapolated to none. r²SCAN+rVV10 relaxed the slabs at a cutoff of 570 eV with a Γ-centred 3×3 mesh. rev-vdW-DF2, vdW-DF2 and RPBE each relaxed the lowest structure and its references again, with no search of its own (so a looser form may be lower in it) and with the slab scaled to its own lattice, at 510 eV (570 for vdW-DF2). The free adsorbate is in a box, at Γ with 0.01 eV of smearing. The DFT code's cutoffs are the middle of a smooth edge, and its single points have its search for lower electronic states. The slab's runs have no spin.", "slab": "The slab was cut from the bulk crystal, with 4 atomic layers. The lowest 2 are held at the bulk's places. Its cell has 64 Mo, and one adsorbate on one side, which is 0.89 per nm².", "search": "The learned potential PET-MAD with D3 and another learned potential proposed poses from 208 starts and 48 further moves. DFT took a few steps in 20 trials, and went on to relax 3. The search was for the whole molecule, and didn't look for its reactions, whose products may lie much lower. Starts were put in contact, so a barrier may lie between the gas and a structure here.", "known_errors": "Against 16 measured energies of NH₃ and small organic molecules on Cu, Ag, Au and Pt, r²SCAN+rVV10 failed our check. It missed them by 0.22 eV on average (31% of their mean), always binding too strongly, and changes between like cases by 0.22 eV (42%). The other methods' errors in the energies were 11% in rev-vdW-DF2, 34% in vdW-DF2 and 55% in RPBE (4 cases). None of those adsorbates had Cl or Si. Against the RPA on its own structures, on Cu, Ru, Mo and TiN, r²SCAN+rVV10 bound molecules more strongly by 0.42 eV on average (44%, in 38 cases), and atoms and radicals by 0.45 eV (12%, in 17). rev-vdW-DF2 did so by 21% and 13%. In 70 random cases, two searches that were at least as thorough as this one differed by over 0.05 eV in five (by up to 1.2 eV, or about 50%), and in a sixth only one of them found a minimum with the molecule whole. So a lower structure is missed in a few per cent or more. In 25 cases, 1.3 to 2 times the area moved the energy by 0.02 eV on average (1%), and 0.19 at most. On ten metallic faces two more held layers moved CO's and O's energies by 0.06 eV on average (2%), and by 0.13 at most.", "adsorption_energy_eV": {"r²SCAN+rVV10": -2.84, "rev-vdW-DF2": -2.52, "vdW-DF2": -1.33, "RPBE": -1.87}, "agreement": "The 4 functionals agree on the sign. They span 1.51 eV, or 53% of r²SCAN+rVV10's value.", "lower_product_from_another_start": {"about": "So in r²SCAN+rVV10 the whole adsorbate is at best metastable. The barrier to this wasn't calculated and may be high, and other products may lie lower.", "binding": "It is split into SiH2 (bonded to the surface's Mo), H (bonded to the surface's Mo) and Cl (bonded to the surface's Mo). Within the adsorbate 1 Si–H and 1 Si–Cl bonds opened.", "energy_from_the_same_zero_eV": {"r²SCAN+rVV10": -4.38, "rev-vdW-DF2": -3.95, "vdW-DF2": -2.69, "RPBE": -3.03}}, "log10_of_the_desorption_rate_per_s": {"about": "Only an estimate, which takes the binding energy for the barrier. Its prefactor of 1e15 per second is assumed, and could be off by two or three powers of ten. Each 0.1 eV of error in the energy is about another, and r²SCAN+rVV10 mostly binds too strongly, so the true rate is probably higher, and may lie outside the range. A reaction may come first.", "150 °C": {"r²SCAN+rVV10": -19, "range_over_the_functionals": [-19, -1]}, "300 °C": {"r²SCAN+rVV10": -10, "range_over_the_functionals": [-10, 3]}}, "in_r²SCAN+rVV10": {"geometry": {"about": "A bond here is a distance within 0.4 Å of the sum of two covalent radii, or 0.3 Å with H.", "binding": "Its Si is bonded to 3 Mo of the surface; 3 of its H are each bonded to 1 Mo of the surface.", "bonds_to_the_surface": {"adsorbate Si (which had bonds to 1 Cl and 3 H) to surface Mo": {"ang": [2.49, 2.49, 2.6], "bond_index_ICOBI": [0.43, 0.43, 0.27]}, "adsorbate H (which had bonds to 1 Si) to surface Mo": {"ang": [1.81, 1.81, 1.86], "bond_index_ICOBI": [0.34, 0.34, 0.3]}}, "height_of_its_lowest_Si_over_the_outermost_Mo_ang": 1.87, "its_most_changed_bonds_free_and_adsorbed_ang": {"Si–H": [[1.477, 1.737], [1.477, 1.736], [1.477, 1.688]], "Si–Cl": [[2.053, 2.055]]}, "largest_move_in_the_slab_but_for_H_ang": {"Mo": 0.12}, "shortest_distance_to_its_periodic_images_ang": 8.41}, "parts_of_the_energy_eV": {"straining_the_slab": 0.17, "straining_the_adsorbate": 2.67, "joining_the_two_in_those_shapes": -5.68}, "rVV10's_term_within_the_whole_eV": -0.33, "bader_charges_e": {"net_on_the_adsorbate's_atoms": -0.77, "at_its_closest_bonds_before_and_after": {"adsorbate Si (which had bonds to 1 Cl and 3 H)": [2.85, 1.66], "adsorbate H (which had bonds to 1 Si)": [-0.68, -0.54], "surface Mo": [-0.07, 0.15]}}, "dipole_of_the_free_adsorbate_debye": 1.23, "work_function_clean_and_covered_eV": [4.74, 4.88], "d_band_centre_of_the_clean_site_from_the_fermi_level_eV": {"Mo": -0.22}, "vibrations": {"about": "Harmonic and unscaled. The slab is fixed but for atoms bonded to the adsorbate (unless 6.5 or more times as heavy as their partner), so some modes are partly the slab's. The zero-point change is with all of it fixed. The adsorbed list has only modes with over 12% of their kinetic energy on the adsorbate. Modes against the surface are rough, and those under 100 cm⁻¹ aren't listed.", "free_per_cm": [2257, 2256, 2244, 952, 952, 946, 660, 660, 545], "adsorbed_per_cm": [1608, 1600, 1446, 1135, 1013, 960, 612, 583, 381, 366, 284, 273, 246, 188, 157, 129], "change_of_zero_point_energy_on_adsorption_eV": -0.06}, "structure": {"about": "In Å, from the slab's nearest atom, with z along the outward normal.", "cell_ang": [[10.891, 0.0, 0.0], [-3.63, 10.268, 0.0], [0.0, 0.0, 24.0]], "adsorbate": ["Si 1.33 1.01 1.84", "H 0.23 -0.32 1.77", "H 2.22 2.50 1.77", "H 2.71 0.04 1.86", "Cl 1.10 1.18 3.88"], "nearest_atoms_of_the_slab": ["Mo 0.00 0.00 0.00", "Mo 1.84 2.61 0.00", "Mo 2.84 -0.05 0.01", "Mo 0.95 -2.58 -0.05", "Mo 4.59 2.57 -0.05", "Mo -0.90 2.59 -0.02", "Mo 3.68 -2.58 -0.03", "Mo 5.51 0.00 -0.03", "Mo 0.92 5.17 -0.03", "Mo -2.72 0.02 -0.03", "Mo -1.79 -2.56 -0.05", "Mo 3.66 5.15 -0.05"]}}, "as_the_other_functionals_relaxed_it": {"rev-vdW-DF2": {"lattice_longer_by_percent": 0.1, "bond_from_its_Si_to_Mo_ang": 2.5}, "vdW-DF2": {"lattice_longer_by_percent": 2.7, "bond_from_its_Si_to_Mo_ang": 2.56}, "RPBE": {"lattice_longer_by_percent": 1.0, "bond_from_its_Si_to_Mo_ang": 2.52}}, "orbital_levels_from_the_vacuum_eV": {"about": "An empty level within 1.2 eV of the vacuum is left out.", "r²SCAN+rVV10": {"free_adsorbate": {"highest_filled": -8.0}}}, "runs_below": "They are those on the slab with its adsorbate, and any that ran out of memory. The references' had like inputs, and are left out with their warnings. The first steps were stopped after six on purpose, which the DFT code can call a failure.", "run_times": ["relaxations with a learned potential, and not DFT (69 atoms): 18 s on one shared H100.", "search for poses with the learned potential PET-MAD-S 1.6.0 and D3 (69 atoms): 564 s on 16 vCPUs (Intel Xeon).", "r²SCAN+rVV10 first steps from several poses in the DFT code, 6 runs (69 atoms): 577 to 1,741 s each on 8 vCPUs (AMD EPYC, Intel Xeon).", "r²SCAN+rVV10 relaxation, 2 runs (69 atoms): 172 to 736 s each on 8 vCPUs (AMD EPYC, Intel Xeon).", "r²SCAN+rVV10 forces at displaced structures, for vibrations, in the DFT code (69 atoms): 5,506 s on 8 vCPUs (AMD EPYC).", "run in the DFT code that needed more memory: 324 s on 8 vCPUs (AMD EPYC).", "r²SCAN+rVV10 single point (69 atoms): 246 s on 16 vCPUs (AMD EPYC).", "r²SCAN+rVV10 single point (69 atoms): 886 s on 8 vCPUs (Intel Xeon).", "rev-vdW-DF2 relaxation, 2 runs (69 atoms): 233 to 404 s each on 8 vCPUs (AMD EPYC, Intel Xeon).", "rev-vdW-DF2 single point, 2 runs (69 atoms): 104 to 195 s each on 8 vCPUs (Intel Xeon).", "vdW-DF2 relaxation, 2 runs (69 atoms): 314 to 372 s each on 8 vCPUs (AMD EPYC, Intel Xeon).", "vdW-DF2 single point, 2 runs (69 atoms): 88 to 366 s each on 8 vCPUs (AMD EPYC, Intel Xeon).", "RPBE relaxation, 2 runs (69 atoms): 132 to 257 s each on 8 vCPUs (AMD EPYC).", "RPBE single point, 2 runs (69 atoms): 79 to 204 s each on 8 vCPUs (AMD EPYC, Intel Xeon)."]}